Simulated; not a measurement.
{"formula": "In2GaSn2", "space_group": "C2/m", "property": "electric field gradients and quadrupole couplings", "method": {"name": "r²SCAN", "program": "dft", "known_error": "In our tests on 74 crystals, 83 quadrupole couplings of various elements lay typically 10% from the measured ones, and within 25% four times in five, though small ones can be far off."}, "notes": ["The gradients are for atoms at rest. Vzz is the tensor's principal value of largest size. A coupling is the size of eQVzz/h, for the isotope's tabulated quadrupole moment Q (Stone, IAEA, INDC(NDS)-0833, 2021).", "Spin–orbit coupling is left out, which can move the gradients at and beside In and Sn. In our tests it moved some heavy elements' by next to nothing, and Bi's in Bi₂Se₃ by over half.", "The remaining notes are on the crystal's structure and ground state.", "r²SCAN puts grey tin, the reference for Sn, about 0.1 eV per atom too far below white tin, the metal (against the real difference in Mehl et al., arXiv:2010.07168). So a metal's formation energy can be about 0.1 eV too high for each Sn atom, as our fit to measured intermetallics also finds, with a wide scatter. That changes its energy above the hull only where elemental Sn is a competing phase."], "caution": "Some of these results are doubtful; see the notes after them.", "structure": {"cell": {"a": 11.907, "b": 3.391, "c": 8.221, "beta": 130.7}, "sites": [["In", "4i", 0.4275, 0, 0.634], ["Ga", "2a", 0, 0, 0], ["Sn", "4i", 0.2324, 0, 0.8063]], "relaxed_in": "r²SCAN", "starting_structure": "a calculated one from the Alexandria database"}, "values": {"sites": {"In": {"Vzz_1e21_V_per_m2": 5.38, "asymmetry": 0.6, "isotope": "115In", "quadrupole_coupling_size_MHz": 100, "highest_NQR_line_MHz": 16.3}, "Ga": {"Vzz_1e21_V_per_m2": -2.88, "asymmetry": 0.23, "Vzz_axis": "at 35° to its shortest bond (to Sn)", "isotope": "69Ga", "quadrupole_coupling_size_MHz": 11.9, "highest_NQR_line_MHz": 6.0}, "Sn": {"Vzz_1e21_V_per_m2": -4.25, "asymmetry": 0.3}}}, "ground_state": {"method": "r²SCAN", "program": "dft", "energy_above_hull_meV_per_atom": 131, "magnetic_order": "none"}, "notes_on_the_results": {"notes": ["By Löwdin's projections, Ga's p orbital along the axis of Vzz holds 0.66 electrons, and the two across it 0.62 each on average. These counts move charge from anions to cations, so they compare only between sites with like neighbours, and to about 0.03 electron. In our tests an imbalance of under 0.2 electron followed the gradient poorly.", "At In and Sn, a coarser mesh of k-points may change the gradient by up to a quarter, or by 0.04 × 10²¹ V/m² where it is small."]}, "run_times": {"this_property": ["r²SCAN single point with electric field gradients, 2 runs (5 atoms): 11 s (1,536 k-points) and 21 s (3,300 k-points) on 16 vCPUs (AMD EPYC).", "r²SCAN single point (5 atoms, 756 k-points): 28 s on 4 vCPUs (AMD EPYC).", "Together these used 10 vCPU-minutes."]}}